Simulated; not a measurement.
{"formula": "Ac3CuMn2O9", "space_group": "P-3m1", "property": "relaxed structure and formation energy", "method": {"name": "r²SCAN+U (U = 3 eV on Cu and 1.7 eV on Mn)", "program": "dft", "known_error": "On oxides, oxysalts and halides of mono- and divalent Cu in our tests, each left out of the fit of its elements' energies, it missed measured formation enthalpies by 0.02 eV per atom on average."}, "notes": ["A learned potential took the relaxation's first steps, and DFT finished it. No distortion of lower symmetry was looked for, except any that an order of spins or orbitals brings, so the crystal may be unstable against one.", "The values with spin–orbit coupling rest on a further run, with no atom moved and the spins started along c. All the others leave it out.", "The hull is built from a list of measured and predicted phases of these elements, in the same method. Most of those were relaxed by a learned potential and then loosely by DFT, which in a few left the potential's cell as it was.", "The energies of the metals with a U, and of O₂, F₂ and Cl₂, each have a shift that is fitted to measured formation enthalpies.", "The states at the Fermi level are averaged over about 0.1 eV.", "A label such as Ac1 counts that element's sites, in the structure's order.", "The formation energy is relative to Cu's fitted energy, Mn's fitted energy, fcc Ac and O₂'s fitted energy.", "Our list of phases has no other structure of this formula, so none was compared.", "Actinium has no stable isotope, so this crystal is radioactive.", "r²SCAN+U can choose the wrong magnetic order, or give one to a crystal that really has none."], "caution": "Some of these results are doubtful; see the notes after them.", "values": {"formation_energy_eV_per_atom": -2.812, "energy_above_hull_meV_per_atom": 3, "band_gap_eV": 0.0, "states_at_fermi_level_per_eV_per_atom": 0.06, "unenhanced_sommerfeld_coefficient_mJ_per_K2_per_mol_of_atoms": 0.14, "density_g_per_cm3": 9.02, "volume_Å3_per_atom": 12.26, "magnetic_order": "ferrimagnetic", "kind_of_order_is_decided_in_this_method": true, "net_moment_μB_per_formula_unit": 6.0, "formation_energy_with_spin_orbit_eV_per_atom": -2.806, "band_gap_with_spin_orbit_eV": 0.0, "states_at_fermi_level_with_spin_orbit_per_eV_per_atom": 0.06, "dimensions_of_bonding": 3, "is_polar": false, "nearest_neighbours_Å": {"Mn–O": 1.89, "Cu–O": 2.05, "Ac–O": 2.77}, "neighbours": {"Cu": "6 O at 2.05 Å [CuO₆ octahedron]", "Mn": "6 O (3 at 1.89 and 3 at 1.97 Å) [MnO₆ octahedron]", "Ac1": "12 O (6 at 2.78 and 6 at 2.79 Å) [AcO₁₂ cuboctahedron]", "Ac2": "12 O (3 at 2.77, 6 at 2.79 and 3 at 2.82 Å) [AcO₁₂ cuboctahedron]", "O1": "2 Mn at 1.97 Å (180° apart) and 4 Ac (2 at 2.79 and 2 at 2.82 Å)", "O2": "1 Mn at 1.89 Å, 1 Cu at 2.05 Å (Mn–O–Cu 179°) and 4 Ac (1 at 2.77, 1 at 2.78 and 2 at 2.79 Å)"}, "shortest_distances_of_other_pairs_Å": {"Mn–Ac": 3.38, "Cu–Ac": 3.4, "Ac–Ac": 3.9, "Cu–Mn": 3.94, "Mn–Mn": 3.95}, "lowest_mixture_of_other_formulas": [{"formula": "Ac2CuMnO6", "space_group": "C2/m", "share_of_atoms": 0.667, "formation_energy_eV_per_atom": -2.712, "structure_is_from": "Alexandria"}, {"formula": "AcMnO3", "space_group": "R-3c", "share_of_atoms": 0.333, "formation_energy_eV_per_atom": -3.02, "structure_is_by_analogy": true}], "energy_above_that_mixture_meV_per_atom": 3}, "structure": {"cell": {"a": 5.573, "c": 6.837}, "sites": [["Cu", "1a", 0, 0, 0], ["Mn", "2d", "1/3", "2/3", 0.3329], ["Ac", "1b", 0, 0, 0.5], ["Ac", "2d", "1/3", "2/3", 0.8388], ["O", "3f", 0.5, 0, 0.5], ["O", "6i", 0.1725, 0.8275, 0.1748]], "relaxed_in": "r²SCAN+U (U = 3 eV on Cu and 1.7 eV on Mn)", "before_relaxation": {"source": "a calculated one from the Alexandria database", "space_group": "P-3m1", "cell": {"a": 5.622, "c": 6.893}, "sites": [["Cu", "1a", 0, 0, 0], ["Mn", "2d", "1/3", "2/3", 0.3333], ["Ac", "1b", 0, 0, 0.5], ["Ac", "2d", "1/3", "2/3", 0.8398], ["O", "3f", 0.5, 0, 0.5], ["O", "6i", 0.1706, 0.8294, 0.1721]]}}, "notes_on_the_results": {"notes": ["Through its 6 O, Cu shares faces with 8 Ac, and corners with 6 Mn. Through its 6 O, Mn shares faces with 8 Ac, and corners with 3 Cu and 3 Mn (Mn–O–Mn 180°). Through its 12 O, Ac1 shares faces with 2 Cu, 6 Mn and 6 Ac, and corners with 12 Ac. Through its 12 O, Ac2 shares faces with 3 Cu, 5 Mn and 6 Ac, and corners with 12 Ac.", "The relaxed crystal is itself among the listed phases, one from Alexandria.", "The gap depends on the magnetic order: on the k-points of the final runs in r²SCAN+U, an order with opposed spins at +14.9 meV per Mn has a gap of about 0.4 eV, where the given order has none.", "Occupations of the d shells' natural orbitals, out of 1 for each spin, with U = 3 eV on Cu and 1.7 eV on Mn: Cu, majority 0.99 × 5 and minority 1.00, 0.99 × 2, 0.76 × 2; Mn, majority 0.99 × 3, 0.60 × 2 and minority 0.27 × 2, 0.10 × 3.", "The electrons with a U may settle in several states, and this is the lowest that a search found in this cell.", "It has no gap, as the valence and conduction bands overlap, by at least 0.65 eV.", "With spin–orbit coupling it has no gap, as the valence and conduction bands, of both spins together, overlap by at least 0.65 eV. Without it there is none, as they overlap by at least 0.65 eV. The two overlaps come from different k-points, so a change in them needn't all be the coupling's.", "The crystal comes out as a metal with its U, which suits insulators: a U favours moments, and an order of charges or orbitals that would open a gap can be missed."]}, "run_times": {"relaxation_and_ground_state": ["The learned potential PET-OMat, first guess at the structure, which DFT may not use (15 atoms): 11 s on 4 vCPUs (Intel Xeon).", "r²SCAN+U single point, 16 runs (15 atoms): from 14 s (144 k-points, light settings) to 3.3 min (4×4×4 k-mesh, spin-polarised) on 4 vCPUs, summing to 17 min.", "r²SCAN+U single point, 12 runs: from 20 s (15 atoms, 288 k-points, spin-polarised, light settings) to 2.8 min (60 atoms, 72 k-points, spin-polarised, light settings) on 16 vCPUs, summing to 16 min.", "r²SCAN+U single point, 3 runs (spin-polarised): from 6.2 min (30 atoms, 576 k-points) to 9.3 min (60 atoms, 288 k-points) on 32 vCPUs (Intel Xeon), summing to 22 min.", "r²SCAN+U search for the lowest filling of the orbitals, 2 runs (15 atoms, 18 k-points, spin-polarised, light settings): 16 s to 2.5 min each on 4 vCPUs (Intel Xeon).", "r²SCAN+U relaxation, 6 runs (spin-polarised): from 2.5 min (30 atoms, 81 k-points, 7 steps) to 35 min (60 atoms, 32 k-points, 9 steps) on 16 vCPUs (Intel Xeon), summing to 52 min.", "r²SCAN+U single point with band energies, 4 runs (15 atoms, 1,152 k-points, spin-polarised): from 64 s (bands at 131 k-points) to 2.4 min (bands at 8 k-points) on 16 vCPUs, summing to 6.7 min.", "r²SCAN+U single point with density of states (15 atoms, 135 k-points, 1,080-point k-mesh for the density of states, spin-polarised): 41 s on 16 vCPUs (Intel Xeon).", "r²SCAN+U+SOC single point with density of states (15 atoms, 135 k-points, 1,080-point k-mesh for the density of states): 4.6 min on 16 vCPUs (Intel Xeon).", "r²SCAN+U+SOC single point with band energies (15 atoms, 135 k-points, bands at 17 k-points): 3.0 min on 16 vCPUs (Intel Xeon).", "Together these used 35 vCPU-hours."]}}